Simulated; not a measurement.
{"formula": "VCr2Ir3", "space_group": "Cmmm", "property": "orbital make-up of the electronic states", "method": {"name": "r²SCAN, with Löwdin's projections of the states", "program": "our DFT code", "known_error": "In our tests on 61 crystals, our DFT code and VASP agreed within 0.05 eV on a centre and 1 point on a share nine times in ten, but another choice of orbitals often changes a share by 10 to 60% of itself, and typically moves a centre by 0.1 eV, or by 0.3 for an early metal's d and 0.7 for a metal's p."}, "notes": ["Our DFT code projects the states on free atoms' orbitals, made orthogonal by Löwdin's method, and our own script averages over energy, so counts and shares are approximate.", "A shell's centre is the mean energy of the middle 80% of its filled states, over all its element's atoms, and its marks are the means around their 10% and 90% points. Its count includes its share of the bonds, so a formally empty shell has one too.", "Energies are from the Fermi level, and states are counted down to −12 eV, or −17 for V 3d and Cr 3d. A shell may have gaps between its marks, so its centre is a mean and needn't be a level. Weight in a distant band can pull a mark far out, and the centre too.", "Densities of states are of both spins, and are converged to about 5%, except beside narrow peaks and in dips. Those at the Fermi level are averaged over about 0.1 eV, so beside a steep edge they take in its tail.", "The rest of the states lies in shells that aren't named, such as most elements' outer s, or in no orbital, as between the atoms. Most metals' empty p shells aren't projected on, so their neighbours' counts and shares take in part of that weight.", "These states are calculated without spin–orbit coupling, which would split Ir 5d.", "The remaining notes are on the crystal's structure and ground state.", "r²SCAN puts the magnetic metals Cr, Fe and Co too low in energy beside many of their compounds, so one that has been made can seem unstable, most of all where that element is among its competing phases.", "r²SCAN can give a metal moments that are too large, or that the real one lacks, and can choose the wrong order.", "r²SCAN's large moments on Cr made several metals' volumes over 5% too large in our tests."], "values": {"filled_shells": {"V 3d": {"electrons_per_atom": 3.8, "centre_eV": -2.39, "lower_mark_eV": -5.2, "upper_mark_eV": -0.4}, "Cr 3d": {"electrons_per_atom": 5.0, "centre_eV": -2.12, "lower_mark_eV": -5.0, "upper_mark_eV": -0.4}, "Ir 5d": {"electrons_per_atom": 7.9, "centre_eV": -3.4, "lower_mark_eV": -5.5, "upper_mark_eV": -1.0}}, "states_at_the_fermi_level_per_eV_per_atom": 0.62, "mean_states_per_eV_per_atom_in_ranges_from_the_fermi_level": {"−1.5 to 0 eV": 1.2, "−0.3 to 0 eV": 0.92, "0 to 0.3 eV": 0.5, "0 to 1.5 eV": 0.85}, "shares_at_the_fermi_level_percent": {"Ir 5d": 36, "Cr 3d": 33, "V 3d": 19, "the rest": 12}, "states_at_the_fermi_level_per_eV_per_atom_of_its_element": {"V 3d": 0.7, "Cr 3d": 0.61, "Ir 5d": 0.44}}, "structure": {"cell": {"a": 3.857, "b": 11.683, "c": 3.619}, "sites": [["V", "2a", 0, 0, 0], ["Cr", "4i", 0, 0.3316, 0], ["Ir", "2c", 0.5, 0, 0.5], ["Ir", "4j", 0, 0.1656, 0.5]], "relaxed_in": "r²SCAN", "starting_structure": "a calculated one from the Alexandria database"}, "ground_state": {"method": "r²SCAN", "program": "our DFT code", "energy_above_hull_meV_per_atom": 1, "magnetic_order": "antiferromagnetic"}, "notes_on_the_results": {"notes": ["Within 1.5 eV of the Fermi level the density of states, per eV and atom and averaged over about 0.1 eV, is highest (1.45) at −0.80 eV. Within 1.5 eV of the Fermi level it is lowest (0.47) at +0.40 eV."]}, "run_times": {"this_property": ["Our DFT code, r²SCAN single point with density of states (6 atoms, 10×10×10 k-mesh, 18×18×18 k-mesh for the density of states, spin-polarised): 1.7 min on 16 vCPUs (AMD EPYC)."]}}